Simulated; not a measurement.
{"formula": "RbAgHg2Br6", "space_group": "C2/c", "property": "electric field gradients and quadrupole couplings", "method": {"name": "r²SCAN+rVV10", "program": "dft", "known_error": "These runs use's own PAW data, which differ from the ground state's."}, "notes": ["The gradients are for atoms at rest. Vzz is the tensor's principal value of largest size. A coupling is the size of eQVzz/h, for the isotope's tabulated quadrupole moment Q (Stone, IAEA, INDC(NDS)-0833, 2021). A site's number counts its element's sites in the structure's order.", "Spin–orbit coupling is left out, which can move the gradients at and beside Hg. In our tests it moved some heavy elements' by next to nothing, and Bi's in Bi₂Se₃ by over half.", "We haven't compared a gradient at Hg with measurement, so the known error doesn't cover it.", "The remaining notes are on the crystal's structure and ground state.", "r²SCAN+rVV10 puts Cu's and Ag's filled d levels too high, so such a compound's gap is typically 1 to 2 eV too narrow, and can close."], "caution": "Some of these results are doubtful; see the notes after them.", "values": {"sites": {"Rb": {"Vzz_1e21_V_per_m2": -3.35, "asymmetry": 0.13, "isotope": "87Rb", "quadrupole_coupling_size_MHz": 10.8, "highest_NQR_line_MHz": 5.42}, "Ag": {"Vzz_1e21_V_per_m2": -8.24, "asymmetry": 0.1}, "Hg": {"Vzz_1e21_V_per_m2": -9.1, "asymmetry": 0.97, "isotope": "201Hg", "quadrupole_coupling_size_MHz": 85.1, "highest_NQR_line_MHz": 48.8}, "Br1": {"Vzz_1e21_V_per_m2": 33.7, "asymmetry": 0.23, "isotope": "79Br", "quadrupole_coupling_size_MHz": 251, "highest_NQR_line_MHz": 127}, "Br2": {"Vzz_1e21_V_per_m2": 33.0, "asymmetry": 0.49, "isotope": "79Br", "quadrupole_coupling_size_MHz": 246, "highest_NQR_line_MHz": 128}, "Br3": {"Vzz_1e21_V_per_m2": -30.2, "asymmetry": 0.61, "isotope": "79Br", "quadrupole_coupling_size_MHz": 225, "highest_NQR_line_MHz": 119}}}, "structure": {"cell": {"a": 14.845, "b": 12.376, "c": 8.017, "beta": 110.81}, "sites": [["Rb", "4e", 0, 0.1647, 0.25], ["Ag", "4e", 0, 0.7969, 0.25], ["Hg", "8f", 0.1959, 0.4349, 0.2116], ["Br", "8f", 0.1168, 0.0533, 0.6507], ["Br", "8f", 0.1401, 0.2505, 0.0423], ["Br", "8f", 0.1214, 0.4079, 0.475]], "relaxed_in": "r²SCAN+rVV10", "starting_structure": "a calculated one from the Alexandria database"}, "ground_state": {"method": "r²SCAN+rVV10", "program": "dft", "energy_above_hull_meV_per_atom": 78, "magnetic_order": "none"}, "notes_on_the_results": {"notes": ["Where the asymmetry is near 1, Vzz's sign and axis say little.", "The remaining notes are on the crystal's structure and ground state.", "The crystal's relaxation moved far from the starting structure."]}, "run_times": {"this_property": ["r²SCAN+rVV10 single point with electric field gradients (20 atoms, 60 k-points): 67 s on 4 vCPUs (Intel Xeon)."]}}